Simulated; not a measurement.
{"formula": "HfCu3", "space_group": "Pmmn", "property": "plasma frequency and Fermi velocity", "method": {"name": "r²SCAN", "program": "The DFT code and BoltzTraP2 26.3.1", "known_error": "In our tests on 28 metals, its plasma frequencies missed the measured ones by 13% in the median and were mostly too high, most of all in the magnets Fe and FeSn, at 1.7 and 2.6 times the measured."}, "notes": ["BoltzTraP2 interpolated the bands from 2057 irreducible k-points. The sums over the Fermi surface are at 300 K, without spin–orbit coupling. The plasma frequency is Drude's, unscreened. All electrons are taken to have one mean free path λ, which isn't calculated. Correlations that make electrons heavier are left out."], "caution": "The crystal's structure or ground state is in some doubt; see the notes after the results.", "structure": {"origin_choice": 2, "cell": {"a": 4.399, "b": 5.58, "c": 4.521}, "sites": [["Hf", "2a", 0.25, 0.25, 0.1539], ["Cu", "2b", 0.25, 0.75, 0.1928], ["Cu", "4e", 0.25, 0.5078, 0.6594]], "relaxed_in": "r²SCAN", "starting_structure": "a calculated one from the Alexandria database"}, "values": {"plasma_frequency_eV": 4.4, "rms_fermi_velocity_1e5_m_per_s": 4.6, "resistivity_times_mean_free_path_1e-16_ohm_m2": 12.3, "lowest_plasma_frequency_eV": 3.82, "highest_plasma_frequency_eV": 5.29, "resistivity_times_mean_free_path_along_best_axis_1e-16_ohm_m2": 8.36, "resistivity_times_mean_free_path_along_worst_axis_1e-16_ohm_m2": 16.3}, "ground_state": {"method": "r²SCAN", "program": "dft", "energy_above_hull_meV_per_atom": 35, "magnetic_order": "none"}, "notes_on_the_results": {"notes": ["The plasma frequency is 5.29 eV along b, 3.94 along c and 3.82 along a, with a root mean square of 4.40. On their own k-mesh, these sums have 0.49 states per eV and atom at the Fermi level.", "The resistivity times λ is 8.36 × 10⁻¹⁶ Ω m² along b, 15.9 along c and 16.3 along a, with a harmonic mean of 12.3.", "The remaining notes are on the crystal's structure and ground state.", "Learned potentials relaxed some other structures of this formula and put them higher, and DFT didn't calculate them, so one may still be lower."]}, "run_times": {"this_property": ["r²SCAN single point with band energies (8 atoms, 392 k-points, bands at 120 k-points): 21 s on 4 vCPUs (AMD EPYC).", "r²SCAN single point with band energies, 7 runs (8 atoms, 392 k-points): from 10 s (bands at 320 k-points) to 20 s (bands at 1,029 k-points) on 16 vCPUs (AMD EPYC), summing to 1.9 min.", "BoltzTraP2, band interpolation and Boltzmann transport, 4 runs (8 atoms, 6 bands): from 4 s (120 irreducible k-points) to 26 s (2,057 irreducible k-points) on 4 vCPUs (AMD EPYC), summing to 41 s.", "Together these used 34 vCPU-minutes."]}}